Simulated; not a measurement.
{"formula": "Pd3Au2In2", "space_group": "C2/m", "property": "plasma frequency and Fermi velocity", "method": {"name": "r²SCAN", "program": "The DFT code and BoltzTraP2 26.3.1", "known_error": "In our tests on 28 metals, its plasma frequencies missed the measured ones by 13% in the median and were mostly too high, most of all in the magnets Fe and FeSn, at 1.7 and 2.6 times the measured."}, "notes": ["BoltzTraP2 interpolated the bands from 1326 irreducible k-points. The sums over the Fermi surface are at 300 K, without spin–orbit coupling. The plasma frequency is Drude's, unscreened. All electrons are taken to have one mean free path λ, which isn't calculated. Correlations that make electrons heavier are left out."], "values": {"plasma_frequency_eV": 6.71, "rms_fermi_velocity_1e5_m_per_s": 9.09, "resistivity_times_mean_free_path_1e-16_ohm_m2": 10.2, "lowest_plasma_frequency_eV": 6.07, "highest_plasma_frequency_eV": 7.16, "resistivity_times_mean_free_path_along_best_axis_1e-16_ohm_m2": 9.01, "resistivity_times_mean_free_path_along_worst_axis_1e-16_ohm_m2": 12.2}, "structure": {"cell": {"a": 9.058, "b": 4.083, "c": 6.617, "beta": 100.39}, "sites": [["Pd", "2a", 0, 0, 0], ["Pd", "4i", 0.135, 0, 0.4285], ["Au", "4i", 0.4168, 0, 0.2786], ["In", "4i", 0.2966, 0, 0.826]], "relaxed_in": "r²SCAN", "starting_structure": "a calculated one from the Alexandria database"}, "ground_state": {"method": "r²SCAN", "program": "dft", "energy_above_hull_meV_per_atom": 74, "magnetic_order": "none"}, "notes_on_the_results": {"notes": ["The plasma frequency is 7.16 eV at 5° from the normal to the bc plane, 6.86 along b and 6.07 at 5° from c, with a root mean square of 6.71. On their own k-mesh, these sums have 0.36 states per eV and atom at the Fermi level.", "The resistivity times λ is 9.01 × 10⁻¹⁶ Ω m² at 5° from the normal to the bc plane, 9.99 along b and 12.2 at 5° from c, with a harmonic mean of 10.2."]}, "run_times": {"this_property": ["r²SCAN single point with band energies, 5 runs (7 atoms, 400 k-points): from 7 s (bands at 205 k-points) to 27 s (bands at 320 k-points) on 16 vCPUs, summing to 74 s.", "BoltzTraP2, band interpolation and Boltzmann transport, 3 runs (7 atoms, 4 bands): from 12 s (205 irreducible k-points) to 18 s (1,326 irreducible k-points) on 4 vCPUs (Intel Xeon), summing to 42 s.", "Together these used 23 vCPU-minutes."]}}